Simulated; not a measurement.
{"formula": "Rb2MnGeCl6", "space_group": "Fm-3m", "property": "relaxed structure and formation energy", "method": {"name": "r²SCAN+U+rVV10 (U = 1.7 eV on Mn)", "program": "dft", "known_error": "On oxides and halides with a U in our tests, it missed measured formation enthalpies by 0.03 eV per atom and volumes by 2% on average. Its competing phases and elements may have used any of our builds. Put on one zero, their energies agreed within 0.13 meV per atom in nine of ten, but about one magnetic run in fifty ended in another state."}, "notes": ["A learned potential took the relaxation's first steps, and DFT finished it. No distortion of lower symmetry was looked for, except any that an order of spins or orbitals brings, so the crystal may be unstable against one.", "The hull is built from a list of measured and predicted phases of these elements, in the same method. Most of those were relaxed by a learned potential and then loosely by DFT, which in a few left the potential's cell as it was.", "The energies of the metals with a U, and of O₂, F₂ and Cl₂, each have a shift that is fitted to measured formation enthalpies.", "The formation energy is relative to bcc Rb, Mn's fitted energy, diamond Ge and Cl₂'s fitted energy.", "Our list of phases has no other structure of this formula, so none was compared.", "Its gap is called direct or indirect in the zone of the magnetic cell, which is twice as large as the crystal's primitive cell and folds its bands.", "In our tests on five chlorides and bromides, the gap in r²SCAN with a U was up to 1.5 eV too narrow.", "r²SCAN+U+rVV10 can choose the wrong magnetic order, or give one to a crystal that really has none."], "values": {"formation_energy_eV_per_atom": -1.682, "energy_above_hull_meV_per_atom": 33, "band_gap_eV": 2.85, "gap_is_direct": false, "least_direct_gap_eV": 2.94, "density_g_per_cm3": 3.16, "volume_Å3_per_atom": 26.84, "magnetic_order": "antiferromagnetic", "kind_of_order_is_decided_in_this_method": true, "net_moment_μB_per_formula_unit": 0.0, "dimensions_of_bonding": 3, "is_polar": false, "nearest_neighbours_Å": {"Mn–Cl": 2.51, "Ge–Cl": 2.61, "Rb–Cl": 3.62}, "neighbours": {"Rb": "12 Cl at 3.62 Å [RbCl₁₂ cuboctahedron]", "Mn": "6 Cl at 2.51 Å [MnCl₆ octahedron]", "Ge": "6 Cl at 2.61 Å [GeCl₆ octahedron]", "Cl": "1 Mn at 2.51 Å, 1 Ge at 2.61 Å (Mn–Cl–Ge 180°) and 4 Rb at 3.62 Å"}, "lowest_mixture_of_other_formulas": [{"formula": "RbGeCl3", "space_group": "P2_1/m", "share_of_atoms": 0.5, "formation_energy_eV_per_atom": -1.498, "structure_is_from": "the Materials Project"}, {"formula": "RbMnCl3", "space_group": "P6_3/mmc", "share_of_atoms": 0.5, "formation_energy_eV_per_atom": -1.933, "structure_is_from": "the Materials Project"}], "energy_above_that_mixture_meV_per_atom": 33}, "structure": {"cell": {"a": 10.239}, "sites": [["Rb", "8c", 0.25, 0.25, 0.25], ["Mn", "4a", 0, 0, 0], ["Ge", "4b", 0.5, 0.5, 0.5], ["Cl", "24e", 0.2448, 0, 0]], "relaxed_in": "r²SCAN+U+rVV10 (U = 1.7 eV on Mn)", "before_relaxation": {"source": "a calculated one from the Open Quantum Materials Database", "space_group": "Fm-3m", "cell": {"a": 10.315}, "sites": [["Rb", "8c", 0.25, 0.25, 0.25], ["Mn", "4a", 0, 0, 0], ["Ge", "4b", 0.5, 0.5, 0.5], ["Cl", "24e", 0.2433, 0, 0]]}}, "notes_on_the_results": {"notes": ["Through its 6 Cl, Mn shares corners with 6 Ge. Through its 6 Cl, Ge shares corners with 6 Mn. That count leaves out Rb.", "Occupations of the d shells' natural orbitals, out of 1 for each spin, with U = 1.7 eV on Mn: Mn, majority 1.00 × 3, 0.99 × 2 and minority 0.10 × 2, 0.03 × 3."]}, "run_times": {"relaxation_and_ground_state": ["The learned potential PET-OMat, first guess at the structure, which DFT may not use (10 atoms): 8 s on 4 vCPUs (AMD EPYC).", "r²SCAN+U+rVV10 single point, 7 runs (spin-polarised): from 9 s (10 atoms, 4×4×4 k-mesh) to 31 s (10 atoms, 6×6×6 k-mesh) on 4 vCPUs (Intel Xeon), summing to 2.2 min.", "r²SCAN+U+rVV10 single point (20 atoms, 108 k-points, spin-polarised): 19 s on 16 vCPUs (Intel Xeon).", "r²SCAN+U+rVV10 relaxation (10 atoms, 4×4×4 k-mesh, spin-polarised, 4 steps): 5 s on 16 vCPUs (AMD EPYC).", "r²SCAN+U+rVV10 single point (20 atoms, 108 k-points, spin-polarised): 31 s on 16 vCPUs (AMD EPYC).", "r²SCAN+U+rVV10 single point with band energies, 2 runs (20 atoms, 108 k-points, spin-polarised): 10 s (bands at 27 k-points) and 37 s (bands at 24 k-points) on 16 vCPUs.", "Together these used 36 vCPU-minutes."]}}